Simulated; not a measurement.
{"formula": "Na3Ba3SbAs2", "space_group": "P-62m", "property": "Mössbauer parameters", "of": {"nucleus": "121Sb"}, "method": {"name": "r²SCAN+rVV10", "program": "dft", "known_error": "In our tests its isomer shifts missed 16 measured ones by 0.5 mm/s on average, and its quadrupole couplings missed 83 measured ones of various elements, three of them Sb's, by 10% in the median."}, "notes": ["The parameters are for atoms at rest. Velocities are for the γ ray of 37.13 keV. The coupling is eQVzz, for the ground level's tabulated quadrupole moment Q of −543 mb (Stone, IAEA, INDC(NDS)-0833, 2021).", "The isomer shift is against InSb, from the density at the nucleus by a straight line that is fitted to the measured shifts of 16 sites. In our tests that line put InSb itself at +0.47 mm/s, and not at zero. How well it ranks similar crystals hasn't been tested.", "Spin–orbit coupling is left out, which can move the gradients at and beside Sb. In our tests it moved some heavy elements' by next to nothing, and Bi's in Bi₂Se₃ by over half.", "The remaining notes are on the crystal's structure and ground state.", "The gap in r²SCAN+rVV10 is typically 20 to 30% too narrow, by our tests."], "values": {"sites": {"Sb": {"isomer_shift_mm_per_s": 1.27, "quadrupole_coupling_mm_per_s": 2.49, "Vzz_1e21_V_per_m2": -5.69, "asymmetry": 0, "Vzz_axis": "along c"}}}, "structure": {"cell": {"a": 8.175, "c": 4.862}, "sites": [["Na", "3f", 0.2481, 0, 0], ["Ba", "3g", 0.5704, 0, 0.5], ["Sb", "1b", 0, 0, 0.5], ["As", "2c", "1/3", "2/3", 0]], "relaxed_in": "r²SCAN+rVV10", "starting_structure": "a calculated one from the Open Quantum Materials Database"}, "ground_state": {"method": "r²SCAN+rVV10", "program": "dft", "energy_above_hull_meV_per_atom": 1, "magnetic_order": "none"}, "notes_on_the_results": {"notes": ["By Löwdin's projections, Sb's valence shell holds 1.61 s and 4.37 p electrons, of which the p orbital along the axis of Vzz holds 1.55 electrons, and the two across it 1.41 each on average. These counts move charge from anions to cations, so they compare only between sites with like neighbours, and to about 0.03 electron. In our tests an imbalance of under 0.2 electron followed the gradient poorly. In a few test crystals an s electron was worth about −19 mm/s of shift, and a p electron +1."]}, "run_times": {"this_property": ["r²SCAN+rVV10 single point with electric field gradients (9 atoms, 200 k-points): 27 s on 4 vCPUs (Intel Xeon).", "r²SCAN+rVV10 single point (9 atoms, 200 k-points): 38 s on 4 vCPUs (Intel Xeon).", "Together these used 4.3 vCPU-minutes."]}}